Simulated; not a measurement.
{"property": "adsorption energy", "adsorbate": "CF2", "adsorbate_name": "difluorocarbene", "adsorbate_formula": "CF2", "surface": "TiN(111), with a full layer of O in the places of the next N", "series": ["Adsorption of CF2 on TiN(111), changing how the surface is ended"], "definition": "The energy of the slab with one adsorbate, less those of the relaxed clean slab and the free adsorbate, so that a negative one means binding. It has no zero-point, thermal or spin–orbit term.", "method": "Plane-wave PAW DFT, with a dipole correction and Gaussian smearing of 0.2 eV, extrapolated to none. r²SCAN+rVV10 relaxed the slabs at a cutoff of 570 eV with a shifted 2×2 mesh, and their energies are single points with a shifted 3×3 mesh. rev-vdW-DF2 and vdW-DF2 each relaxed the lowest structure and its references again, with no search of its own (so a looser form may be lower in it) and with the slab scaled to its own lattice, at 510 eV (570 for vdW-DF2). The free adsorbate is in a box, at Γ with 0.01 eV of smearing. The DFT code's cutoffs are the middle of a smooth edge, and its single points have its search for lower electronic states. The slab's runs have no spin.", "slab": "The slab was cut from the bulk crystal, with 7 atomic layers, of which 4 are Ti. The lowest 3 are held at the bulk's places. A held layer of O covers its back. Its cell has 48 Ti, 36 N and 24 O, and one adsorbate on one side, which is 1.08 per nm².", "search": "The learned potential PET-MAD with D3 and another learned potential proposed poses from 208 starts and 24 further moves. DFT took a few steps in 10 trials, and went on to relax 3. The search was for the whole molecule, and didn't look for its reactions, whose products may lie much lower. Starts were put in contact, so a barrier may lie between the gas and a structure here.", "known_errors": "This sort of face wasn't checked against measurements. On others r²SCAN+rVV10 mostly bound small adsorbates too strongly, with mean errors of 23% for atoms, radicals and CO on bare metals, 31% for other molecules there and 41% on bare conducting compounds. Against the RPA on its own structures, on Cu, Ru, Mo and TiN, r²SCAN+rVV10 bound molecules more strongly by 0.42 eV on average (44%, in 38 cases), and atoms and radicals by 0.45 eV (12%, in 17). rev-vdW-DF2 did so by 21% and 13%. In 70 random cases, two searches that were at least as thorough as this one differed by over 0.05 eV in five (by up to 1.2 eV, or about 50%), and in a sixth only one of them found a minimum with the molecule whole. So a lower structure is missed in a few per cent or more. In 25 cases, 1.3 to 2 times the area moved the energy by 0.02 eV on average (1%), and 0.19 at most. On ten metallic faces two more held layers moved CO's and O's energies by 0.06 eV on average (2%), and by 0.13 at most.", "notes": ["The full, ordered layer is an idealised ending."], "adsorption_energy_eV": {"r²SCAN+rVV10": -0.83, "rev-vdW-DF2": -0.68}, "in_r²SCAN+rVV10": {"geometry": {"about": "A bond here is a distance within 0.4 Å of the sum of two covalent radii, or 0.3 Å with H.", "binding": "Its C is bonded to 1 O and 1 Ti of the surface.", "bonds_to_the_surface": {"adsorbate C (which had bonds to 2 F) to surface Ti (which had 3 N and 3 O among its neighbours)": {"ang": [2.1], "bond_index_ICOBI": [0.66]}, "adsorbate C (which had bonds to 2 F) to surface O (which had bonds to 3 Ti)": {"ang": [1.42], "bond_index_ICOBI": [0.89]}}, "height_of_its_lowest_C_over_the_outermost_O_ang": 1.21, "its_most_changed_bonds_free_and_adsorbed_ang": {"C–F": [[1.305, 1.332], [1.305, 1.332]]}, "angles_free_and_adsorbed_deg": {"at its bonded C": [[104.5], [108.3]]}, "largest_move_in_the_slab_but_for_H_ang": {"Ti": 0.27}, "shortest_distance_to_its_periodic_images_ang": 8.55}, "parts_of_the_energy_eV": {"straining_the_slab": 0.72, "straining_the_adsorbate": 0.08, "joining_the_two_in_those_shapes": -1.63}, "rVV10's_term_within_the_whole_eV": -0.22, "bader_charges_e": {"net_on_the_adsorbate's_atoms": 0.22, "at_its_closest_bonds_before_and_after": {"surface Ti (which had 3 N and 3 O among its neighbours)": [2.09, 2.02], "adsorbate C (which had bonds to 2 F)": [1.37, 1.56], "surface O (which had bonds to 3 Ti)": [-1.19, -1.23]}}, "dipole_of_the_free_adsorbate_debye": 0.68, "work_function_clean_and_covered_eV": [5.64, 5.75], "d_band_centre_of_the_clean_site_from_the_fermi_level_eV": {"Ti": 0.69}, "vibrations": {"about": "Harmonic and unscaled. The slab is fixed but for atoms bonded to the adsorbate (unless 6.5 or more times as heavy as their partner), so some modes are partly the slab's. The zero-point change is with all of it fixed. The adsorbed list has only modes with over 12% of their kinetic energy on the adsorbate. Modes against the surface are rough, and those under 100 cm⁻¹ aren't listed.", "free_per_cm": [1214, 1086, 669], "adsorbed_per_cm": [1165, 1158, 789, 732, 564, 561, 341, 267, 174, 160, 114, 105], "change_of_zero_point_energy_on_adsorption_eV": 0.12}, "other_relaxed_structures": [{"binding": "Its C is bonded to 1 Ti of the surface. Within the slab 3 Ti–N bonds opened.", "closest_bonds": ["adsorbate C (which had bonds to 2 F) to surface Ti (which had 3 N and 3 O among its neighbours), 2.06 Å"], "energy_from_the_same_zero_eV": -0.78}, {"binding": "No atom of it is within bonding distance of the surface, and it has no ordinary hydrogen bond.", "energy_from_the_same_zero_eV": -0.21}], "structure": {"about": "In Å, from the slab's nearest atom, with z along the outward normal.", "cell_ang": [[10.347, 0.0, 0.0], [-5.174, 8.961, 0.0], [0.0, 0.0, 26.0]], "adsorbate": ["C 0.48 0.83 1.04", "F 1.34 0.16 1.81", "F -0.53 1.24 1.81"], "nearest_atoms_of_the_slab": ["O 0.00 0.00 0.00", "Ti 0.95 1.65 -0.83", "O 0.04 3.19 -0.17", "O 2.75 1.63 -0.17", "O -2.53 1.63 -0.19", "O 2.68 -1.38 -0.19", "Ti 0.98 -1.43 -1.19", "Ti -1.73 0.13 -1.20", "N 1.79 0.15 -2.31", "N -0.76 1.62 -2.31", "Ti -1.66 3.11 -1.13", "Ti 3.52 0.12 -1.13", "O -2.53 -1.39 -0.18", "O 0.07 -2.88 -0.18"]}}, "as_the_other_functionals_relaxed_it": {"rev-vdW-DF2": {"lattice_longer_by_percent": 0.1, "bond_from_its_C_to_Ti_ang": 2.13}, "vdW-DF2": {"lattice_longer_by_percent": 2.5, "bond_from_its_C_to_Ti_ang": 2.13, "note": "Relaxed again without the adsorbate, its slab ended 0.02 eV below its first form in this functional, and its energies count from that lower one."}}, "orbital_levels_from_the_vacuum_eV": {"about": "An empty level within 1.2 eV of the vacuum is left out.", "r²SCAN+rVV10": {"free_adsorbate": {"highest_filled": -7.59, "lowest_empty": -3.33}}}, "runs_below": "They are those on the slab with its adsorbate, and any that ran out of memory. The references' had like inputs, and are left out with their warnings. The first steps were stopped after six on purpose, which the DFT code can call a failure.", "run_times": ["relaxations with a learned potential, and not DFT (111 atoms): 20 s on one shared H100.", "search for poses with the learned potential PET-MAD-S 1.6.0 and D3 (111 atoms): 780 s on 16 vCPUs (AMD EPYC).", "r²SCAN+rVV10 first steps from several poses in the DFT code, 3 runs (111 atoms): 770 to 1,434 s each on 8 vCPUs (AMD EPYC, Intel Xeon).", "r²SCAN+rVV10 relaxation, 2 runs (111 atoms): 110 to 416 s each on 8 vCPUs (AMD EPYC, Intel Xeon).", "r²SCAN+rVV10 forces at displaced structures, for vibrations, in the DFT code (111 atoms): 2,063 s on 8 vCPUs (AMD EPYC).", "r²SCAN+rVV10 single point, 3 runs (111 atoms): 310 to 789 s each on 8 vCPUs (AMD EPYC).", "rev-vdW-DF2 relaxation (111 atoms): 165 s on 8 vCPUs (AMD EPYC).", "rev-vdW-DF2 single point (111 atoms): 119 s on 8 vCPUs (AMD EPYC).", "vdW-DF2 relaxation (111 atoms): 264 s on 8 vCPUs (AMD EPYC).", "vdW-DF2 single point (111 atoms): 172 s on 8 vCPUs (AMD EPYC)."]}